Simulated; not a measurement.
{"property": "adsorption energy", "adsorbate": "HfF4", "adsorbate_name": "hafnium tetrafluoride", "adsorbate_formula": "F4Hf", "surface": "α-cristobalite SiO₂(101) with 4.9 single silanols per nm²", "series": ["Adsorption of compounds of Hf on α-cristobalite SiO₂(101) with 4.9 single silanols per nm², changing the ligands", "Adsorption of the compounds MF4 on α-cristobalite SiO₂(101) with 4.9 single silanols per nm², changing the central atom M", "Adsorption of HfF4 on hydroxylated crystalline oxides, changing the oxide", "Adsorption of HfF4 on the metals, nitrides and oxides that meet in selective deposition, changing the surface"], "definition": "The energy of the slab with one adsorbate, less those of the relaxed clean slab and the free adsorbate, so that a negative one means binding. It has no zero-point, thermal or spin–orbit term.", "method": "Plane-wave PAW DFT, with a dipole correction and Gaussian smearing of 0.01 eV, extrapolated to none. r²SCAN+rVV10 relaxed the slabs at a cutoff of 570 eV with the Γ point. rev-vdW-DF2, RPBE-D3, HSE06-D3 and ωB97M-V are self-consistent single points on those structures, at 510 eV (570 for ωB97M-V). D3 is the dftd3 library's, with zero damping for RPBE and Becke–Johnson damping for HSE06. The free adsorbate is in a box, at Γ. The DFT code's cutoffs are the middle of a smooth edge, and its single points have its search for lower electronic states. The slab's runs have no spin, and that with the adsorbate was tested for a magnetic state.", "slab": "The slab was cut from the bulk crystal, with two sheets of tetrahedra. Its lowest layers are held at the bulk's places, and their cut bonds are capped with H. Its top was annealed with the learned potential PET-MAD-S 1.6, and r²SCAN+rVV10 then chose among several forms. Its cell has 64 O, 32 Si and 16 H, and one adsorbate on one side, which is 0.61 per nm².", "search": "The learned potential PET-MAD with D3 and another learned potential proposed poses from 208 starts and 48 further moves. DFT took a few steps in 10 trials, and went on to relax 4. The search was for the whole molecule, and didn't look for its reactions, whose products may lie much lower. Starts were put in contact, so a barrier may lie between the gas and a structure here.", "known_errors": "Against 14 measured energies of small molecules on hydroxylated silica, r²SCAN+rVV10 failed our check. It missed them by 0.51 eV on average (95% of their mean), mostly binding too strongly, and changes between like cases by 0.30 eV (326%). The other methods' errors in the energies were 83% in rev-vdW-DF2, 78% in RPBE-D3, 101% in HSE06-D3 and 93% in ωB97M-V. All but one of those cases set a powder against the best site of a small patch of glass, which has deep hollows and strained Si. They leave out additions across a Si–O bond, by a rule made after the first results. On quartz, the one crystal, r²SCAN+rVV10's error was 5%. None of those adsorbates had F or Hf. In 76 adsorptions of molecules on silicon and, less often, its oxide and nitride, mostly weak ones, the mean differences from our values corrected to CCSD(T) were 8% (0.05 eV) for r²SCAN+rVV10, 10% for rev-vdW-DF2, 12% for ωB97M-V, 15% for RPBE-D3 and 17% for HSE06-D3. In 70 random cases, two searches that were at least as thorough as this one differed by over 0.05 eV in five (by up to 1.2 eV, or about 50%), and in a sixth only one of them found a minimum with the molecule whole. So a lower structure is missed in a few per cent or more. In 25 cases, 1.3 to 2 times the area moved the energy by 0.02 eV on average (1%), and 0.19 at most. In 27 cases on nine crystalline faces, a slab half as thick again moved it by 0.01 eV on average (1%) and 0.08 at most, but on rutile TiO₂(110) the thickness moved it by up to 0.3 eV (12%).", "adsorption_energy_eV": {"r²SCAN+rVV10": -1.69, "rev-vdW-DF2": -1.34, "RPBE-D3": -1.03, "HSE06-D3": -1.6, "ωB97M-V": -1.66}, "agreement": "The 5 functionals agree on the sign. They span 0.66 eV, or 39% of r²SCAN+rVV10's value.", "log10_of_the_desorption_rate_per_s": {"about": "Only an estimate, which takes the binding energy for the barrier. Its prefactor of 1e16 per second is assumed, and could be off by two or three powers of ten. Each 0.1 eV of error in the energy is about another, and r²SCAN+rVV10 mostly binds too strongly, so the true rate is probably higher, and may lie outside the range. A reaction may come first.", "150 °C": {"r²SCAN+rVV10": -4, "range_over_the_functionals": [-4, 4]}, "300 °C": {"r²SCAN+rVV10": 1, "range_over_the_functionals": [1, 7]}}, "in_r²SCAN+rVV10": {"geometry": {"about": "A bond here is a distance within 0.4 Å of the sum of two covalent radii, or 0.3 Å with H.", "binding": "Its Hf is bonded to 2 O of the surface. It accepts 2 hydrogen bonds.", "bonds_to_the_surface": {"adsorbate Hf (which had bonds to 4 F) to surface O (which had bonds to 1 H and 1 Si)": {"ang": [2.36, 2.38], "bond_index_ICOBI": [0.27, 0.25]}}, "hydrogen_bonds_ang": [{"surface O–H···F": 1.68}, {"surface O–H···F": 1.69}], "height_of_its_lowest_F_over_the_outermost_O_ang": 0.62, "its_most_changed_bonds_free_and_adsorbed_ang": {"Hf–F": [[1.886, 1.969], [1.886, 1.953], [1.886, 1.901], [1.886, 1.887]]}, "largest_move_in_the_slab_but_for_H_ang": {"O": 0.31}, "shortest_distance_to_its_periodic_images_ang": 9.14}, "parts_of_the_energy_eV": {"straining_the_slab": 0.45, "straining_the_adsorbate": 0.71, "joining_the_two_in_those_shapes": -2.85}, "rVV10's_term_within_the_whole_eV": -0.24, "bader_charges_e": {"net_on_the_adsorbate's_atoms": -0.07, "at_its_closest_bonds_before_and_after": {"adsorbate Hf (which had bonds to 4 F)": [2.78, 2.83], "surface O (which had bonds to 1 H and 1 Si)": [-1.46, -1.44]}}, "dipole_of_the_free_adsorbate_debye": 0.01, "shift_of_the_vacuum_level_on_adsorption_eV": 0.6, "vibrations": {"about": "Harmonic and unscaled. The slab is fixed but for atoms bonded to the adsorbate (unless 6.5 or more times as heavy as their partner), so some modes are partly the slab's. The zero-point change is with all of it fixed. The adsorbed list has only modes with over 12% of their kinetic energy on the adsorbate, so it may lack the Hf–O stretching against the surface, in which mostly the slab's lighter atom moves. Modes against the surface are rough, and those under 100 cm⁻¹ aren't listed.", "free_per_cm": [682, 663, 661, 661, 173, 173, 164, 163, 163], "adsorbed_per_cm": [698, 666, 644, 624, 571, 539, 281, 212, 206, 199, 189, 168, 119, 111], "change_of_zero_point_energy_on_adsorption_eV": 0.03}, "other_relaxed_structures": [{"binding": "Its Hf is bonded to 2 O of the surface. It accepts 2 hydrogen bonds.", "closest_bonds": ["adsorbate Hf (which had bonds to 4 F) to surface O (which had bonds to 1 H and 1 Si), 2.34 Å", "adsorbate Hf (which had bonds to 4 F) to surface O (which had bonds to 1 H and 1 Si), 2.40 Å"], "energy_from_the_same_zero_eV": -1.65}, {"binding": "Its Hf is bonded to 1 O of the surface. It accepts 2 hydrogen bonds.", "closest_bonds": ["adsorbate Hf (which had bonds to 4 F) to surface O (which had bonds to 1 H and 1 Si), 2.31 Å"], "energy_from_the_same_zero_eV": -1.18}], "structure": {"about": "In Å, from the slab's nearest atom, with z along the outward normal.", "cell_ang": [[12.857, 0.0, 0.0], [-2.052, 12.692, 0.0], [0.0, 0.0, 29.0]], "adsorbate": ["Hf -1.59 2.70 1.32", "F -1.28 0.95 0.53", "F -0.13 2.77 2.54", "F -3.01 2.30 2.50", "F -2.00 4.61 1.05"], "nearest_atoms_of_the_slab": ["H 0.00 0.00 0.00", "H -2.95 5.85 0.40", "H -3.57 3.60 -0.35", "O -3.11 2.76 -0.48", "O 0.26 3.25 -0.07", "H 1.03 3.13 0.49", "O -3.63 6.31 -0.13", "O 0.70 -0.52 -0.44", "O -2.48 0.78 -2.09", "O -0.85 4.64 -1.92", "Si -3.34 2.12 -2.01", "Si 0.42 -1.05 -1.94", "O -1.13 -1.42 -2.26", "Si -2.60 -0.80 -2.45", "Si 0.51 3.87 -1.59", "Si -3.25 7.00 -1.54"]}}, "orbital_levels_from_the_vacuum_eV": {"about": "A thin slab's edges differ from a thick crystal's, and may be those of either face. An empty level within 1.2 eV of the vacuum is left out.", "r²SCAN+rVV10": {"clean_slab_over_the_whole_zone": {"highest_filled": -8.31, "lowest_empty": -1.59}, "free_adsorbate": {"highest_filled": -10.6, "lowest_empty": -1.22}, "with_the_adsorbate_on_the_mesh": {"highest_filled": -8.67, "lowest_empty": -2.21, "shares_of_those_on_the_adsorbate": [0.0, 0.11]}}, "HSE06": {"clean_slab_over_the_whole_zone": {"highest_filled": -9.17, "lowest_empty": -1.4}, "free_adsorbate": {"highest_filled": -11.78, "lowest_empty": -1.29}, "with_the_adsorbate_on_the_mesh": {"highest_filled": -9.61, "lowest_empty": -1.98, "shares_of_those_on_the_adsorbate": [0.0, 0.11]}}}, "runs_below": "They are those on the slab with its adsorbate, and any that ran out of memory. The references' had like inputs, and are left out with their warnings. The first steps were stopped after six on purpose, which the DFT code can call a failure.", "run_times": ["relaxations with a learned potential, and not DFT (117 atoms): 35 s on one shared H100.", "search for poses with the learned potential PET-MAD-S 1.6.0 and D3 (117 atoms): 1,328 s on 16 vCPUs (AMD EPYC).", "r²SCAN+rVV10 first steps from several poses in the DFT code, 3 runs (117 atoms): 169 to 398 s each on 8 vCPUs (AMD EPYC).", "r²SCAN+rVV10 relaxation, 4 runs (117 atoms): 44 to 215 s each on 8 vCPUs (AMD EPYC).", "r²SCAN+rVV10 forces at displaced structures, for vibrations, in the DFT code (117 atoms): 1,610 s on 8 vCPUs (AMD EPYC).", "run in the DFT code that needed more memory, 3 runs: 154 to 181 s each on 8 vCPUs (AMD EPYC).", "r²SCAN+rVV10 single point, 3 runs (117 atoms): 80 to 168 s each on 16 vCPUs (AMD EPYC).", "rev-vdW-DF2 and RPBE single points (117 atoms): 54 s on 8 vCPUs (AMD EPYC).", "HSE06 single point (117 atoms): 16 s on one H200.", "ωB97M-V single point (117 atoms): 22 s on one H200."]}